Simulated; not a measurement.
{"formula": "HfTi2As2", "space_group": "P4/mbm", "property": "Bader charges", "method": {"name": "r²SCAN, with Bader's analysis of the density", "program": "our DFT code", "known_error": "In our tests on over 100 crystals, our DFT code's and VASP's mean charges of an element differed by 0.01 e in the median, and by about 0.3 e at most, in perchlorates, where our DFT code's match a calculation with all the electrons."}, "notes": ["A Bader charge is not an oxidation state: in a salt it's usually smaller, and in an alloy it also counts how the atoms share the space.", "Our own script averages the atoms' charges, and gives any maximum of the density on a bond between two like atoms of a non-metal or metalloid to those atoms.", "Electrons between the atoms, as in an electride, count as an atom's unless the density has a maximum there.", "The values leave out spin–orbit coupling."], "structure": {"cell": {"a": 7.05, "c": 3.399}, "sites": [["Hf", "2a", 0, 0, 0], ["Ti", "4h", 0.1486, 0.6486, 0.5], ["As", "4g", 0.3542, 0.8542, 0]], "relaxed_in": "r²SCAN", "starting_structure": "a calculated one from the Alexandria database"}, "values": {"mean_charges_e": {"Hf": 0.88, "Ti": 1.18, "As": -1.62}, "mean_basin_volumes_Å3": {"Hf": 18.0, "Ti": 11.3, "As": 21.9}}, "ground_state": {"method": "r²SCAN", "program": "our DFT code", "energy_above_hull_meV_per_atom": 106, "magnetic_order": "none"}, "repeats": [{"of": "Bader's analysis", "report": ["The program critic2 divided VASP's r²SCAN density of our DFT code's structure among the atoms by Bader's method.", "Bader charges, in e, as each element's mean: Hf +0.84, Ti +1.17 and As −1.59."]}], "run_times": {"this_property": ["Our DFT code, r²SCAN single point with Bader charges (10 atoms, 500 k-points): 54 s on 4 vCPUs (Intel Xeon)."]}}